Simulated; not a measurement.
{"formula": "Gd5Y3O12", "space_group": "I2_12_12_1", "property": "electric field gradients and quadrupole couplings", "method": {"name": "r²SCAN", "program": "dft", "known_error": "In our tests on 74 crystals, none a known magnet or with a U, 83 quadrupole couplings lay typically 10% from the measured ones, but small ones can be far off, and in four salts with nearly degenerate d orbitals Fe's Mössbauer splittings were mostly 1.6 to 3 times too large."}, "notes": ["The gradients are for atoms at rest. Vzz is the tensor's principal value of largest size. A coupling is the size of eQVzz/h, for the isotope's tabulated quadrupole moment Q (Stone, IAEA, INDC(NDS)-0833, 2021). A site's number counts its element's sites in the structure's order.", "Spin–orbit coupling is left out, which can move the gradients at and beside Gd. In our tests it moved some heavy elements' by next to nothing, and Bi's in Bi₂Se₃ by over half.", "The gradients are those of the magnetic state, whose order, uneven filling of the orbitals or slight distortion can give a site a gradient or an asymmetry that the structure's symmetry forbids. Where it makes a site's atoms differ, the largest is given. An NQR line leaves out the hyperfine field of that order, which would split it.", "The remaining notes are on the crystal's structure and ground state.", "The gap in r²SCAN is typically 20 to 30% too narrow, by our tests.", "r²SCAN can choose the wrong magnetic order, or give one to a crystal that really has none."], "caution": "The crystal's structure or ground state is in some doubt; see the notes after the results.", "values": {"sites": {"Gd1": {"Vzz_1e21_V_per_m2": -14.0, "asymmetry": 0.6, "isotope": "155Gd", "quadrupole_coupling_size_MHz": 429, "highest_NQR_line_MHz": 227}, "Gd2": {"Vzz_1e21_V_per_m2": -14.9, "asymmetry": 0.43, "isotope": "155Gd", "quadrupole_coupling_size_MHz": 456, "highest_NQR_line_MHz": 235}, "Gd3": {"Vzz_1e21_V_per_m2": -14.4, "asymmetry": 0.58, "isotope": "155Gd", "quadrupole_coupling_size_MHz": 444, "highest_NQR_line_MHz": 234}, "Gd4": {"Vzz_1e21_V_per_m2": -13.4, "asymmetry": 0.6, "isotope": "155Gd", "quadrupole_coupling_size_MHz": 411, "highest_NQR_line_MHz": 217}, "Gd5": {"Vzz_1e21_V_per_m2": -13.2, "asymmetry": 0.59, "isotope": "155Gd", "quadrupole_coupling_size_MHz": 405, "highest_NQR_line_MHz": 214}, "Y1": {"Vzz_1e21_V_per_m2": -6.0, "asymmetry": 0.47}, "Y2": {"Vzz_1e21_V_per_m2": 12.0, "asymmetry": 0.07}, "O1": {"Vzz_1e21_V_per_m2": 1.44, "asymmetry": 0.44, "Vzz_axis": "at 32° to its shortest bond (to Y)", "isotope": "17O", "quadrupole_coupling_size_MHz": 0.89, "highest_NQR_line_MHz": 0.258}, "O2": {"Vzz_1e21_V_per_m2": 1.45, "asymmetry": 0.36, "Vzz_axis": "at 49° to its shortest bond (to Y)", "isotope": "17O", "quadrupole_coupling_size_MHz": 0.898, "highest_NQR_line_MHz": 0.263}, "O3": {"Vzz_1e21_V_per_m2": 1.43, "asymmetry": 0.49, "Vzz_axis": "at 78° to its shortest bond (to Y)", "isotope": "17O", "quadrupole_coupling_size_MHz": 0.885, "highest_NQR_line_MHz": 0.255}, "O4": {"Vzz_1e21_V_per_m2": 1.37, "asymmetry": 0.45, "Vzz_axis": "at 79° to its shortest bond (to Gd)", "isotope": "17O", "quadrupole_coupling_size_MHz": 0.85, "highest_NQR_line_MHz": 0.246}, "O5": {"Vzz_1e21_V_per_m2": 1.29, "asymmetry": 0.52, "Vzz_axis": "at 50° to its shortest bond (to Y)", "isotope": "17O", "quadrupole_coupling_size_MHz": 0.796, "highest_NQR_line_MHz": 0.228}, "O6": {"Vzz_1e21_V_per_m2": 1.35, "asymmetry": 0.48, "Vzz_axis": "at 78° to its shortest bond (to Gd)", "isotope": "17O", "quadrupole_coupling_size_MHz": 0.833, "highest_NQR_line_MHz": 0.24}}}, "structure": {"cell": {"a": 10.723, "b": 10.728, "c": 10.736}, "sites": [["Gd", "4a", 0.0322, 0, 0.25], ["Gd", "4b", 0.25, 0.4686, 0], ["Gd", "4b", 0.25, 0.9676, 0], ["Gd", "4c", 0, 0.25, 0.0316], ["Gd", "4c", 0, 0.25, 0.5331], ["Y", "4a", 0.5329, 0, 0.25], ["Y", "8d", 0.2488, 0.2498, 0.7507], ["O", "8d", 0.1088, 0.3497, 0.8779], ["O", "8d", 0.1113, 0.1528, 0.3788], ["O", "8d", 0.1195, 0.1092, 0.6536], ["O", "8d", 0.1216, 0.3893, 0.1522], ["O", "8d", 0.1518, 0.3792, 0.6122], ["O", "8d", 0.1525, 0.1214, 0.1103]], "relaxed_in": "r²SCAN", "starting_structure": "a calculated one from the Materials Project"}, "ground_state": {"method": "r²SCAN", "program": "dft", "energy_above_hull_meV_per_atom": 0, "magnetic_order": "ferrimagnetic", "kind_of_order_is_decided_in_this_method": false}, "notes_on_the_results": {"notes": ["By Löwdin's projections, O1's p orbital along the axis of Vzz holds 1.66 electrons, and the two across it 1.68 each on average; O2's p orbital along the axis of Vzz holds 1.65 electrons, and the two across it 1.67 each on average; O3's p orbital along the axis of Vzz holds 1.66 electrons, and the two across it 1.68 each on average. These counts move charge from anions to cations, so they compare only between sites with like neighbours, and to about 0.03 electron. In our tests an imbalance of under 0.2 electron followed the gradient poorly.", "The gradient at Gd1, Gd2, Gd3, Gd4 and Gd5 is less sure than the known error says: in our tests on three metals, Gd's was 0.4 to 1.6 times the measured one.", "The remaining notes are on the crystal's structure and ground state.", "The magnetic order is undecided, since the lowest states are too close to rank with confidence."]}, "run_times": {"this_property": ["r²SCAN single point with electric field gradients (40 atoms, 72 k-points, spin-polarised): 1.9 min on 16 vCPUs (AMD EPYC).", "r²SCAN single point (40 atoms, 72 k-points, spin-polarised): 3.1 min on 16 vCPUs (AMD EPYC).", "Together these used 81 vCPU-minutes."]}}